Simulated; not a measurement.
{"material": "amorphous Si₀.₇Al₀.₃O₁.₈₅ on monolayer MoS₂", "family": "amorphous insulators on monolayer channels", "design": {"channel": "MoS2", "host": "Si", "guest": "Al", "share": 0.3, "nitrogen": 0}, "what": "one periodic stack of amorphous Si₀.₇Al₀.₃O₁.₈₅ and monolayer MoS₂, with two interfaces", "formula": "Al14Mo12H8O89S24Si32", "method": "A stack is periodic, with one perfect trigonal prismatic sheet of 12 formula units between the two faces of a film of the insulator. The film was melted and quenched alone by the learned potential PET-MAD, with every mass set to 25 u, and four hydrogens on each face, which extra anions balance (two H₂O in an oxide). Restraints kept it within 21 Å, the anions apart, and each hydrogen on an anion near its face. That potential, with D3's dispersion, laid the sheet on the film and set the stack's height. Then r²SCAN+rVV10 relaxed its atoms for up to about eight steps at Γ, and r²SCAN at one other k-point lined up the sheet and the film's middle by the potentials at their atoms. The insulator's edges are medians over 6 cells of the glass alone, which PET-MAD quenched and r²SCAN relaxed. They are from PBE0 with 1/ε∞ of exact exchange, in one snapshot of PET-MAD's zero-point and 300 K vibrations. The sheet is cut from the 2H crystal, as r²SCAN+rVV10 relaxes that. Its edges are the free sheet's in HSE06, each moved as spin–orbit coupling moves r²SCAN's. The code is our DFT code, but for the crystal, the spin–orbit shifts and the glass's ε∞, which are VASP's.", "check_against_measurements": {"summary": "This method failed its check, against 20 barriers for holes by photoemission on MoS₂ and WS₂ of one or more layers. A change of insulator was 1.31 eV off (root mean square), where 0.5 was allowed and predicting no change gives 1.28. The values were 1.0 eV off, and the worst, one each of TiO₂ and ZnO, 2.5 eV. Three changes of channel on silica were 0.95 eV off, against 0.57. Six conduction edges by internal photoemission were from 0.4 eV too low to 1.4 eV too high. These figures are from before hydrogen was tethered to the anions in the melt. The channel's gap, which the barrier for electrons subtracts, is unchecked, as are the density, the permittivity and the bonds.", "properties": {}}, "caveats": ["The barriers rest on the dipoles of the film's faces, which the potential and the assumed amount of hydrogen set, and the standard errors leave that out. The potential feels no long-range field, and nothing keeps a film unpolarised. So a stack's barriers are for the film's middle, between faces whose own can differ by 2 eV. An insulator that is grown on a sheet may meet it quite differently, and its screening of the sheet's gap isn't included.", "A stack has a gap if r²SCAN gives it over 0.3 eV at its one k-point. The others are averaged in, and the mean is unsound if they are the majority.", "By our own rule, a cell is partly crystallised if its cations' strongest Bragg peak is over half a perfect crystal's. Glassy ones have 0.15 to 0.4 of it, and some lie between.", "The hybrid's gaps of these glasses can miss those of real films by about 2 eV either way. Silica's is 9.9 eV against a measured 8.9 (Afanas'ev and Stesmans, 2000).", "The quick quench leaves defects in some films, such as molecules of water, or silicon with under four anions."], "against_photoemission": "This very pair wasn't compared. In the check's SiO₂ on monolayer MoS₂, the insulator's conduction edge over the channel's valence edge is 1.41 eV above one group's measured value. In the check's SiO₂ on multilayer MoS₂, the insulator's conduction edge over the channel's valence edge is 0.97 eV above one group's measured value. This design may miss by another amount.", "this_stack": {"electron_barrier_ev": 3.561, "hole_barrier_ev": 3.289, "r2scan_gap_at_one_k_point_ev": 2.107}, "mean_of_all_stacks": {"electron_barrier_ev": 3.076, "hole_barrier_ev": 3.774, "percent_with_a_gap": 93.75}, "partly_crystallised": false, "strongest_bragg_peak_of_the_cations": 0.257, "closest_pair_across_without_hydrogen": {"atoms": "S–O", "angstrom": 2.98}, "hydrogens_on_no_anion": 0, "oxygens_with_two_or_more_hydrogens": 1, "silicons_with_under_four_anions": 1, "quench_ps": 13.8, "structure_from_learned_potential": {"lattice_angstrom": [[11.0, 0.0, 0.0], [-5.5, 9.526, 0.0], [0.0, 0.0, 28.319]], "sites_fractional": [["Mo", 0.1714, 0.6627, 0.0495], ["S", 0.8364, 0.3283, 0.994], ["S", 0.8398, 0.3288, 0.1031], ["Mo", 0.3363, 0.9953, 0.0505], ["S", 0.0054, 0.6627, 0.9944], ["S", 0.0045, 0.662, 0.1043], ["Mo", 0.1702, 0.1625, 0.049], ["S", 0.8375, 0.828, 0.9942], ["S", 0.8365, 0.829, 0.1037], ["Mo", 0.3373, 0.4957, 0.0494], ["S", 0.0042, 0.1614, 0.9936], ["S", 0.0036, 0.1624, 0.1037], ["Mo", 0.5038, 0.829, 0.0497], ["S", 0.1723, 0.4973, 0.9942], ["S", 0.17, 0.4949, 0.1039], ["Mo", 0.5026, 0.3286, 0.05], ["S", 0.1712, 0.9956, 0.9947], ["S", 0.1692, 0.9972, 0.1044], ["Mo", 0.6704, 0.6623, 0.0491], ["S", 0.3376, 0.3294, 0.9946], ["S", 0.3356, 0.3288, 0.1044], ["Mo", 0.8369, 0.9953, 0.0488], ["S", 0.5035, 0.6628, 0.9945], ["S", 0.5042, 0.6624, 0.1043], ["Mo", 0.6699, 0.1616, 0.0495], ["S", 0.3377, 0.83, 0.9951], ["S", 0.3374, 0.8286, 0.1049], ["Mo", 0.8388, 0.4957, 0.049], ["S", 0.5007, 0.1616, 0.9961], ["S", 0.5042, 0.1635, 0.1051], ["Mo", 0.0041, 0.8286, 0.0494], ["S", 0.6699, 0.4944, 0.9946], ["S", 0.6725, 0.4964, 0.1038], ["Mo", 0.0049, 0.3285, 0.0483], ["S", 0.6689, 0.9949, 0.9943], ["S", 0.6714, 0.9956, 0.1042], ["Si", 0.7374, 0.4238, 0.6905], ["O", 0.5819, 0.082, 0.2053], ["O", 0.2923, 0.696, 0.4135], ["O", 0.9677, 0.0914, 0.6423], ["O", 0.3836, 0.9082, 0.4725], ["O", 0.2581, 0.3891, 0.8386], ["Al", 0.8892, 0.0647, 0.2389], ["Al", 0.5329, 0.5193, 0.2738], ["O", 0.5562, 0.4841, 0.2103], ["O", 0.4341, 0.5044, 0.5497], ["O", 0.7003, 0.7177, 0.7692], ["O", 0.7683, 0.1197, 0.8572], ["O", 0.4631, 0.7824, 0.329], ["O", 0.1353, 0.2101, 0.4037], ["O", 0.6488, 0.2988, 0.6537], ["Si", 0.6946, 0.8579, 0.7581], ["Si", 0.6131, 0.1054, 0.8569], ["O", 0.2752, 0.167, 0.4868], ["Al", 0.4112, 0.8095, 0.8148], ["O", 0.2509, 0.7732, 0.7912], ["Si", 0.5334, 0.0506, 0.4732], ["Si", 0.3522, 0.1404, 0.5293], ["O", 0.0159, 0.12, 0.852], ["O", 0.1088, 0.8777, 0.2065], ["O", 0.8886, 0.6815, 0.3574], ["O", 0.6016, 0.1826, 0.9036], ["Si", 0.9468, 0.8254, 0.2224], ["O", 0.3629, 0.9567, 0.3511], ["O", 0.4525, 0.2515, 0.7475], ["Si", 0.1267, 0.5682, 0.4331], ["O", 0.1779, 0.6279, 0.4868], ["O", 0.9096, 0.1938, 0.3683], ["O", 0.7299, 0.3398, 0.7387], ["O", 0.3614, 0.388, 0.2887], ["O", 0.69, 0.0877, 0.6251], ["O", 0.3965, 0.787, 0.6812], ["O", 0.3847, 0.191, 0.3932], ["Si", 0.7309, 0.2199, 0.2214], ["O", 0.6774, 0.4616, 0.2769], ["Al", 0.2144, 0.2281, 0.2978], ["O", 0.0683, 0.757, 0.7186], ["O", 0.6771, 0.5274, 0.7084], ["Si", 0.5552, 0.2554, 0.4028], ["O", 0.792, 0.8953, 0.8801], ["O", 0.2269, 0.5124, 0.763], ["Si", 0.8214, 0.1689, 0.5031], ["O", 0.161, 0.9725, 0.4002], ["Al", 0.8674, 0.1516, 0.6096], ["Si", 0.2873, 0.7044, 0.6376], ["O", 0.9133, 0.9466, 0.2058], ["Si", 0.5861, 0.1275, 0.6509], ["Si", 0.2799, 0.0367, 0.3598], ["O", 0.846, 0.6693, 0.2017], ["O", 0.9829, 0.9503, 0.7184], ["O", 0.4516, 0.5036, 0.7645], ["Si", 0.004, 0.4366, 0.6619], ["O", 0.7219, 0.2441, 0.278], ["O", 0.5671, 0.0567, 0.7049], ["Si", 0.3431, 0.5187, 0.8007], ["Si", 0.0919, 0.7038, 0.7768], ["O", 0.6568, 0.7548, 0.5818], ["O", 0.6202, 0.3749, 0.4418], ["Al", 0.2608, 0.9608, 0.6121], ["Si", 0.057, 0.4263, 0.7626], ["O", 0.5082, 0.1608, 0.5084], ["O", 0.6692, 0.6841, 0.3115], ["O", 0.0107, 0.2969, 0.7982], ["O", 0.8769, 0.1346, 0.5501], ["O", 0.8614, 0.7199, 0.6296], ["Si", 0.1201, 0.2499, 0.8185], ["O", 0.6419, 0.4543, 0.7979], ["Al", 0.6017, 0.8036, 0.2972], ["O", 0.9333, 0.8161, 0.2795], ["O", 0.5704, 0.1234, 0.4218], ["O", 0.7559, 0.9737, 0.2847], ["Al", 0.3217, 0.7832, 0.353], ["O", 0.3725, 0.707, 0.5929], ["Si", 0.732, 0.371, 0.3092], ["Si", 0.8406, 0.7729, 0.3274], ["O", 0.0026, 0.5862, 0.4117], ["O", 0.1444, 0.6884, 0.3344], ["O", 0.1001, 0.4171, 0.4203], ["Si", 0.0649, 0.0508, 0.6702], ["O", 0.4574, 0.727, 0.4979], ["Si", 0.069, 0.8931, 0.7477], ["O", 0.6606, 0.0349, 0.4927], ["O", 0.1667, 0.5558, 0.6582], ["O", 0.4073, 0.2605, 0.5704], ["O", 0.1093, 0.9419, 0.6444], ["Al", 0.4805, 0.6789, 0.5543], ["Si", 0.5157, 0.4275, 0.5665], ["O", 0.8928, 0.4674, 0.3256], ["Si", 0.3406, 0.7449, 0.472], ["O", 0.5944, 0.1865, 0.8116], ["Al", 0.8904, 0.0624, 0.3312], ["O", 0.5355, 0.8548, 0.7651], ["O", 0.8511, 0.1809, 0.2106], ["O", 0.4929, 0.9445, 0.8542], ["O", 0.2425, 0.095, 0.3135], ["O", 0.4152, 0.6598, 0.8306], ["O", 0.945, 0.3327, 0.62], ["Al", 0.2187, 0.1317, 0.43], ["Al", 0.6717, 0.3488, 0.4971], ["O", 0.9061, 0.5217, 0.6694], ["O", 0.8814, 0.5825, 0.8754], ["O", 0.428, 0.0536, 0.6324], ["O", 0.753, 0.3631, 0.1965], ["O", 0.5111, 0.6719, 0.2506], ["O", 0.8642, 0.908, 0.3562], ["O", 0.625, 0.3082, 0.3522], ["O", 0.0047, 0.5367, 0.7781], ["Si", 0.2839, 0.1721, 0.7408], ["Si", 0.7106, 0.6671, 0.6092], ["Si", 0.538, 0.8992, 0.7069], ["O", 0.0297, 0.1509, 0.285], ["Si", 0.6018, 0.2995, 0.7755], ["O", 0.9902, 0.3614, 0.7122], ["Al", 0.018, 0.7405, 0.6553], ["Al", 0.7261, 0.4974, 0.2142], ["O", 0.1839, 0.774, 0.6269], ["O", 0.6531, 0.4558, 0.5371], ["O", 0.1914, 0.2019, 0.7783], ["O", 0.6798, 0.8825, 0.7017], ["Si", 0.9877, 0.6118, 0.3554], ["O", 0.2331, 0.0077, 0.7503], ["O", 0.2185, 0.1789, 0.6895], ["O", 0.2568, 0.9913, 0.5534], ["O", 0.9256, 0.1788, 0.461], ["Si", 0.8448, 0.0306, 0.8459], ["O", 0.8086, 0.9806, 0.7904], ["Si", 0.0128, 0.2469, 0.4134], ["O", 0.0208, 0.7976, 0.7958], ["O", 0.8014, 0.3061, 0.5024], ["O", 0.5955, 0.5067, 0.6177], ["Si", 0.616, 0.55, 0.7593], ["H", 0.5377, 0.5366, 0.1871], ["H", 0.4161, 0.6507, 0.2457], ["H", 0.4988, 0.0804, 0.2167], ["H", 0.1347, 0.8064, 0.2074], ["H", 0.8992, 0.6765, 0.8805], ["H", 0.8117, 0.547, 0.8507], ["H", 0.687, 0.2611, 0.9153], ["H", 0.697, 0.8519, 0.8917]]}, "structure_after_r2scan": {"lattice_angstrom": [[11.0, 0.0, 0.0], [-5.5, 9.526, 0.0], [0.0, 0.0, 28.319]], "sites_fractional": [["Mo", 0.1318, 0.6025, 0.0465], ["S", 0.7992, 0.2696, 0.992], ["S", 0.7986, 0.269, 0.101], ["Mo", 0.2971, 0.9354, 0.0469], ["S", 0.9653, 0.603, 0.9912], ["S", 0.9652, 0.6028, 0.1016], ["Mo", 0.1315, 0.1029, 0.0462], ["S", 0.7983, 0.7694, 0.9912], ["S", 0.7982, 0.7707, 0.1014], ["Mo", 0.2986, 0.4362, 0.0465], ["S", 0.9655, 0.1031, 0.9909], ["S", 0.9654, 0.1032, 0.1015], ["Mo", 0.4654, 0.7697, 0.0466], ["S", 0.1328, 0.4366, 0.9912], ["S", 0.1315, 0.4357, 0.1018], ["Mo", 0.4647, 0.2692, 0.0465], ["S", 0.1317, 0.936, 0.9913], ["S", 0.1304, 0.9363, 0.1016], ["Mo", 0.6321, 0.6032, 0.0464], ["S", 0.2988, 0.2699, 0.9913], ["S", 0.2979, 0.269, 0.1017], ["Mo", 0.7987, 0.9369, 0.0462], ["S", 0.4652, 0.6031, 0.9914], ["S", 0.4656, 0.6028, 0.1018], ["Mo", 0.6306, 0.1022, 0.0464], ["S", 0.2985, 0.7695, 0.9916], ["S", 0.2983, 0.7689, 0.1019], ["Mo", 0.7988, 0.4366, 0.0464], ["S", 0.4618, 0.1008, 0.992], ["S", 0.464, 0.1025, 0.1018], ["Mo", 0.9647, 0.7696, 0.0465], ["S", 0.6315, 0.4361, 0.9913], ["S", 0.6329, 0.4366, 0.1013], ["Mo", 0.9661, 0.2694, 0.0463], ["S", 0.6312, 0.9361, 0.9911], ["S", 0.6324, 0.9368, 0.1017], ["Si", 0.7356, 0.4305, 0.6903], ["O", 0.6054, 0.113, 0.2002], ["O", 0.2986, 0.7091, 0.4135], ["O", 0.9717, 0.1063, 0.6455], ["O", 0.3932, 0.9239, 0.4717], ["O", 0.2626, 0.3969, 0.8374], ["Al", 0.8998, 0.0804, 0.2394], ["Al", 0.5453, 0.536, 0.2733], ["O", 0.5777, 0.5064, 0.2103], ["O", 0.4354, 0.5148, 0.5496], ["O", 0.6998, 0.7258, 0.7706], ["O", 0.7822, 0.1407, 0.8603], ["O", 0.4696, 0.7956, 0.3287], ["O", 0.1434, 0.228, 0.4034], ["O", 0.6413, 0.3034, 0.6548], ["Si", 0.6915, 0.865, 0.7603], ["Si", 0.626, 0.1244, 0.8591], ["O", 0.2877, 0.1902, 0.4855], ["Al", 0.4213, 0.8203, 0.8221], ["O", 0.2481, 0.7819, 0.8134], ["Si", 0.5432, 0.0661, 0.4725], ["Si", 0.3621, 0.1574, 0.5273], ["O", 0.0196, 0.1313, 0.8528], ["O", 0.1315, 0.9085, 0.2146], ["O", 0.8932, 0.6949, 0.3586], ["O", 0.6198, 0.2171, 0.9024], ["Si", 0.9642, 0.8478, 0.2251], ["O", 0.3709, 0.9707, 0.3518], ["O", 0.4547, 0.2524, 0.7494], ["Si", 0.1329, 0.5836, 0.434], ["O", 0.1855, 0.6459, 0.4872], ["O", 0.9155, 0.2086, 0.369], ["O", 0.7324, 0.3486, 0.7389], ["O", 0.3737, 0.4009, 0.2874], ["O", 0.6962, 0.0992, 0.6273], ["O", 0.3943, 0.7969, 0.6816], ["O", 0.3943, 0.2065, 0.3928], ["Si", 0.7528, 0.2458, 0.2197], ["O", 0.6934, 0.4813, 0.2775], ["Al", 0.2248, 0.2424, 0.2971], ["O", 0.0551, 0.7594, 0.7074], ["O", 0.6752, 0.5343, 0.7086], ["Si", 0.5651, 0.2693, 0.4017], ["O", 0.7901, 0.9048, 0.8808], ["O", 0.2368, 0.5364, 0.7652], ["Si", 0.8297, 0.1832, 0.5039], ["O", 0.1693, 0.9902, 0.4002], ["Al", 0.8733, 0.1635, 0.6113], ["Si", 0.2887, 0.7203, 0.6361], ["O", 0.9238, 0.962, 0.2063], ["Si", 0.5878, 0.135, 0.6516], ["Si", 0.2887, 0.0517, 0.36], ["O", 0.8692, 0.693, 0.2029], ["O", 0.9944, 0.9609, 0.7187], ["O", 0.4534, 0.5113, 0.7647], ["Si", 0.0033, 0.4524, 0.6618], ["O", 0.7367, 0.2633, 0.2764], ["O", 0.5652, 0.0641, 0.7059], ["Si", 0.35, 0.5307, 0.8016], ["Si", 0.0847, 0.703, 0.8072], ["O", 0.6596, 0.7677, 0.5788], ["O", 0.6341, 0.3909, 0.4398], ["Al", 0.2688, 0.9804, 0.6085], ["Si", 0.0673, 0.4443, 0.7638], ["O", 0.518, 0.178, 0.5065], ["O", 0.6776, 0.6998, 0.3115], ["O", 0.024, 0.304, 0.7941], ["O", 0.8824, 0.1479, 0.5513], ["O", 0.8702, 0.7354, 0.6215], ["Si", 0.1274, 0.2543, 0.8176], ["O", 0.6444, 0.4625, 0.7982], ["Al", 0.6097, 0.8186, 0.2972], ["O", 0.9441, 0.835, 0.282], ["O", 0.5808, 0.1378, 0.4209], ["O", 0.7649, 0.9891, 0.2847], ["Al", 0.3286, 0.7968, 0.3531], ["O", 0.3785, 0.7198, 0.593], ["Si", 0.7431, 0.386, 0.309], ["Si", 0.8473, 0.7886, 0.3289], ["O", 0.0098, 0.6037, 0.413], ["O", 0.1503, 0.7056, 0.3354], ["O", 0.1041, 0.4319, 0.4215], ["Si", 0.0718, 0.0654, 0.6716], ["O", 0.4632, 0.7389, 0.4969], ["Si", 0.0743, 0.8825, 0.7411], ["O", 0.669, 0.0499, 0.4929], ["O", 0.1647, 0.5738, 0.656], ["O", 0.4146, 0.2723, 0.57], ["O", 0.1183, 0.9672, 0.6395], ["Al", 0.4824, 0.6896, 0.5536], ["Si", 0.5197, 0.4399, 0.5654], ["O", 0.9016, 0.481, 0.3278], ["Si", 0.3481, 0.7601, 0.4716], ["O", 0.6023, 0.1971, 0.8128], ["Al", 0.8981, 0.0776, 0.3319], ["O", 0.5303, 0.8623, 0.7676], ["O", 0.87, 0.2017, 0.2108], ["O", 0.5105, 0.9612, 0.8588], ["O", 0.2513, 0.1083, 0.3131], ["O", 0.4263, 0.6685, 0.8333], ["O", 0.9505, 0.3428, 0.6214], ["Al", 0.2282, 0.1507, 0.4292], ["Al", 0.6816, 0.3653, 0.4958], ["O", 0.8953, 0.5208, 0.6669], ["O", 0.0007, 0.6531, 0.8653], ["O", 0.4327, 0.0601, 0.6308], ["O", 0.782, 0.3932, 0.1965], ["O", 0.5212, 0.6874, 0.2503], ["O", 0.8695, 0.9233, 0.3577], ["O", 0.6303, 0.3163, 0.3502], ["O", 0.0114, 0.5459, 0.7867], ["Si", 0.286, 0.1661, 0.7425], ["Si", 0.7169, 0.6807, 0.6043], ["Si", 0.5341, 0.9061, 0.7087], ["O", 0.0392, 0.1649, 0.2859], ["Si", 0.6053, 0.3075, 0.7761], ["O", 0.9987, 0.3876, 0.7135], ["Al", 0.0272, 0.768, 0.6479], ["Al", 0.7488, 0.5221, 0.2157], ["O", 0.1916, 0.794, 0.6216], ["O", 0.6558, 0.4702, 0.5346], ["O", 0.1988, 0.1918, 0.7833], ["O", 0.6756, 0.8889, 0.7041], ["Si", 0.9941, 0.6274, 0.3567], ["O", 0.2393, 0.0007, 0.7466], ["O", 0.2247, 0.1899, 0.6928], ["O", 0.2674, 0.0061, 0.5495], ["O", 0.9337, 0.192, 0.4618], ["Si", 0.8488, 0.0427, 0.8475], ["O", 0.8043, 0.9873, 0.7931], ["Si", 0.0192, 0.2618, 0.4139], ["O", 0.0217, 0.8027, 0.7926], ["O", 0.81, 0.3209, 0.5027], ["O", 0.6036, 0.5214, 0.6159], ["Si", 0.6179, 0.5582, 0.7596], ["H", 0.5577, 0.5563, 0.1866], ["H", 0.4271, 0.6665, 0.2433], ["H", 0.5222, 0.1193, 0.2048], ["H", 0.1801, 0.8926, 0.24], ["H", 0.9929, 0.727, 0.882], ["H", 0.9073, 0.5713, 0.8614], ["H", 0.6841, 0.2321, 0.9281], ["H", 0.7455, 0.9029, 0.9103]]}, "definitions": "The barrier for holes is the channel's valence edge less the insulator's, and that for electrons is the insulator's conduction edge less the channel's. By our own rule, the glass's valence edge passes over one filled level for every 20 anions, which in oxides usually puts it 0.2 to 0.7 eV under the highest, and with nitrogen can put it further. Its conduction edge passes over up to as many empty levels that are spread over fewer than ten atoms.", "run_times": ["r²SCAN and HSE06 on the channel in our DFT code, 2 runs (3 to 12 atoms): 8 to 30 s each on 16 vCPUs (AMD EPYC, Intel Xeon).", "melt, quench and vibrations of the glass with PET-MAD, 6 runs (114 atoms): 998 to 3,211 s each on 4 vCPUs (AMD EPYC, Intel Xeon).", "r²SCAN relaxation of the glass in our DFT code, 6 runs (114 atoms): 89 to 119 s each on 16 vCPUs (AMD EPYC).", "levels of the glass in our DFT code, once with HSE06 and twice with dielectric-dependent PBE0, 6 runs (114 atoms): 182 to 553 s each on 16 vCPUs (AMD EPYC).", "melt and quench of the film with PET-MAD, 16 runs (143 atoms): 2,276 to 3,042 s each on 4 vCPUs (AMD EPYC).", "relaxation of the sheet on the film with PET-MAD and D3, 16 runs (179 atoms): 385 to 2,686 s each on 4 vCPUs (AMD EPYC).", "r²SCAN+rVV10 relaxation of the stack in our DFT code, 16 runs (179 atoms): 62 to 176 s each on 16 vCPUs (AMD EPYC, Intel Xeon)."]}